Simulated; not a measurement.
{"formula": "HfO2", "space_group": "P2_1/c", "property": "phonon-limited carrier mobility", "of": {"carriers": "electrons"}, "method": {"name": "Iterated Boltzmann equation with all phonons and electron–phonon matrix elements in PBEsol at the structure given, dipoles and quadrupoles included, on bands that our own script fitted to HSE06's, without spin–orbit coupling", "program": "ABINIT 10.8.3, and our DFT code for HSE06's bands", "known_error": "It leaves out defects and polarons, and in our tests on oxides of early transition metals, for KTaO₃'s and anatase's electrons, it gave five and eight times the measured mobilities."}, "notes": ["The conductivity mass is the harmonic mean over three axes.", "In an oxide whose conduction band is made of d states, as this one's may be, the electrons drag a distortion of the lattice along. This calculation leaves that out, and gave two such oxides five and eight times their measured mobilities.", "Values without an axis are means over directions.", "The acoustic phonons' share is that of the resistivity's mean over directions, on the coarser mesh of wavevectors.", "The remaining notes are on the crystal's structure and ground state.", "The gap in r²SCAN is typically 20 to 30% too narrow, by our tests."], "caution": "Some of these results are doubtful; see the notes after them.", "structure": {"cell": {"a": 5.114, "b": 5.181, "c": 5.296, "beta": 99.49}, "sites": [["Hf", "4e", 0.2238, 0.0419, 0.2919], ["O", "4e", 0.0521, 0.7424, 0.5214], ["O", "4e", 0.4302, 0.1665, 0.6558]], "relaxed_in": "r²SCAN", "starting_structure": "a measured one from the Crystallography Open Database"}, "values": {"drift_mobility_300K_cm2_per_V_s": 23, "principal_drift_mobility_300K_cm2_per_V_s": [9.0, 29, 31], "weighted_mobility_300K_cm2_per_V_s": 49, "diffusion_coefficient_300K_cm2_per_s": 0.59, "momentum_relaxation_time_300K_fs": 19, "acoustic_branches_share_of_resistance_to_nearest_5_percent": 10, "conductivity_mass_300K_in_electron_masses": 1.5, "principal_conductivity_mass_300K_in_electron_masses": [0.98, 1.2, 4.5], "density_of_states_mass_of_all_valleys_300K_in_electron_masses": 1.7, "effective_density_of_states_300K_1e19_per_cm3": 5.4, "modelled_seebeck_coefficient_at_1e18_per_cm3_300K_microvolt_per_K": -510, "modelled_highest_power_factor_300K_microwatt_per_cm_K2": 5.1, "electronic_permittivity": 4.2, "static_permittivity": 18.9, "highest_phonon_energy_meV": 98}, "measured": ["The measured static permittivity is 18.3, on a film (quoted by Kukli et al., Materials, 2022).", "A static permittivity can change greatly with temperature where a phonon is soft."], "ground_state": {"method": "r²SCAN", "program": "our DFT code", "energy_above_hull_meV_per_atom": 0, "magnetic_order": "none"}, "notes_on_the_results": {"notes": ["The electrons lie in one valley at the zone-boundary point k = (0.5, 0, 0) in the cell's reciprocal vectors. The band's next minimum is 0.49 eV further from the gap, in one valley at Γ.", "The permittivities are PBEsol's, with its gap widened by 1.69 eV, as much as HSE06 widens it between PBEsol's edges. 1/ε∞ − 1/ε₀, together with the polar phonons' energy, sets how strongly those of long wavelength scatter. At shorter wavelengths the scattering keeps more of PBEsol's own screening.", "The Seebeck coefficient and the power factor are from a model with these carriers alone, in which the conductivity is a power of the energy, fitted to the Boltzmann equation's solution. The power factor is the highest within the doping that the model covers, at about 6 × 10¹⁹ per cm³. The model leaves out scattering by dopants, screening by their carriers, and phonon drag. In our tests on 19 samples of seven crystals, within the doping that it covers, it gave 0.3 to 1.4 times the measured Seebeck coefficients, and typically 0.8 times. It gave 1.2 to 6 times four measured power factors. Whether a crystal with so wide a gap can be doped that far isn't calculated. With a third as many wavevectors the power factor is 14% higher.", "With PBEsol's own bands (conductivity mass 1.5 mₑ) and electronic permittivity (4.8), the mobility would be about the same. With a third as many wavevectors for the carriers, the mobility is 7% higher. That is for the mean. The coarser mesh gives principal values of 9.9, 30 and 34.", "So large a static permittivity rests on soft harmonic phonons, in a functional that didn't relax the structure, and may be far off. Seven such crystals got 0.5 to 4.7 times their measured values, and typically 1.2 times."]}, "run_times": {"this_property": ["ABINIT, PBEsol search for band valleys with its ground state (12 atoms): 18 min on 32 vCPUs (AMD EPYC).", "ABINIT, PBEsol DFPT electron–phonon coupling with its ground state and iterative Boltzmann mobilities (12 atoms, 3×3×3 q-mesh, k-meshes up to 26×20×14 near the band edge): 3.1 h on 60 vCPUs (AMD EPYC)."]}}